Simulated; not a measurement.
{"formula": "CeIn3S6", "space_group": "P2_1/m", "property": "magnetic ground state among collinear orders", "method": {"name": "r²SCAN", "program": "dft", "known_error": "On compounds of Ce, Yb and the actinides in our tests, it told rightly whether a magnet has a net moment or is an antiferromagnet in 29 of 41, and gave moments to 30 of 43 that have no magnetic order. Its competing phases and elements may have used any of our builds. Put on one zero, their energies agreed within 0.13 meV per atom in nine of ten, but about one magnetic run in fifty ended in another state."}, "notes": ["The moments are spins alone, and a site's is that within a sphere whose radius is about 0.4 of its atom's shortest bond.", "r²SCAN leaves the 4f electron of trivalent Ce at the Fermi level, which can make an insulator a metal. A partly filled 4f shell has several states in r²SCAN, and a calculation can end in one that is up to 0.1 eV per atom above the lowest.", "Beside the open 4f shell of trivalent Ce, Eu or Yb, the gap in r²SCAN usually opens at the 4f levels, and was 4 to 8 times too narrow in our tests on five oxides.", "The moment on Ce is the spin alone, without the orbital moment, which opposes the spin and is usually larger."], "caution": "Some of these results are doubtful; see the notes after them.", "values": {"magnetic_order": "ferromagnetic", "kind_of_order_is_decided_in_this_method": false, "net_moment_μB_per_formula_unit": 1.0, "magnetisation_T": 0.052, "site_moments_μB": {"Ce": 0.98}, "list_of_orders_from_another_structure_or_filling": [{"order": "spins opposed in all of the Ce–Ce pairs at 3.89 Å, half at 4.66 Å, half at 7.30 Å and half at 9.81 Å", "energy_meV_per_magnetic_atom": -119}, {"order": "spins opposed in none of the Ce–Ce pairs at 3.89 Å, all at 4.66 Å, all at 7.30 Å and all at 9.81 Å", "energy_meV_per_magnetic_atom": -53}, {"order": "spins opposed in none of the Ce–Ce pairs at 3.89 Å, none at 4.66 Å, all at 7.30 Å and all at 9.81 Å", "energy_meV_per_magnetic_atom": 0.0}, {"order": "spins opposed in none of the Ce–Ce pairs at 3.89 Å, none at 4.66 Å, all at 7.30 Å and none at 9.81 Å", "energy_meV_per_magnetic_atom": 0.0}, {"order": "parallel spins", "energy_meV_per_magnetic_atom": 0}]}, "structure": {"cell": {"a": 10.995, "b": 3.906, "c": 11.335, "beta": 112.83}, "sites": [["Ce", "2e", 0.2075, 0.25, 0.0571], ["In", "2e", 0.3336, 0.25, 0.4458], ["In", "2e", 0.6, 0.25, 0.1701], ["In", "2e", 0.9818, 0.25, 0.7029], ["S", "2e", 0.1034, 0.25, 0.4512], ["S", "2e", 0.2391, 0.25, 0.7931], ["S", "2e", 0.5593, 0.25, 0.394], ["S", "2e", 0.5822, 0.25, 0.9253], ["S", "2e", 0.7569, 0.25, 0.7342], ["S", "2e", 0.9629, 0.25, 0.1058]], "relaxed_in": "r²SCAN", "starting_structure": "a calculated one from the Open Quantum Materials Database"}, "ground_state": {"method": "r²SCAN", "program": "dft", "energy_above_hull_meV_per_atom": 28}, "notes_on_the_results": {"notes": ["By their coarse meshes of k-points, the list's energies can be several meV off.", "The magnetic order is undecided, since the lowest states are too close to rank with confidence. One of them has opposed spins and no net moment, and the values are for another.", "This is the lowest state found from ten collinear starts. The list's distances and energies, per Ce, are from rougher runs with fewer k-points, on the structure to which parallel spins first relaxed. With the two compared states relaxed and with the full k-points, the best other state (spins opposed in none of the pairs at 3.89 Å, all at 4.66 Å, all at 7.30 Å and all at 9.81 Å) lies 0.2 meV per Ce higher. The list leaves out further states, from 0.0 up. In the list, the states at −53, 0.0 and 0 are metals.", "Parallel spins gain 120 meV per Ce by a distortion that changes the crystal's symmetry, to which an opposed order led, and the comparison allows for that. Much of that gain may come from another filling of the f orbitals, and not from the atoms' moves.", "The list is from before parallel spins gained 120 meV per Ce, so its differences hold much of that gain, and aren't couplings of the spins."]}}